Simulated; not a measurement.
{"formula": "Ho3AlC", "space_group": "Pm-3m", "property": "plasma frequency and Fermi velocity", "method": {"name": "r²SCAN", "program": "Our DFT code and BoltzTraP2 26.3.1", "known_error": "In our tests on 28 metals, its plasma frequencies missed the measured ones by 13% in the median and were mostly too high, most of all in the magnets Fe and FeSn, at 1.7 and 2.6 times the measured."}, "notes": ["BoltzTraP2 interpolated the bands from 440 irreducible k-points. The sums over the Fermi surface are at 300 K, without spin–orbit coupling. The plasma frequency is Drude's, unscreened. All electrons are taken to have one mean free path λ, which isn't calculated. Correlations that make electrons heavier are left out.", "The remaining notes are on the crystal's structure and ground state.", "Ho is calculated as trivalent, with its 4f electrons held in the core, so their moment and levels are left out. Its PAW file is pslibrary's, regenerated with an added f projector that was set by agreement with VASP."], "caution": "Some of these results are doubtful; see the notes after them.", "values": {"plasma_frequency_eV": 0.79, "rms_fermi_velocity_1e5_m_per_s": 2.38, "resistivity_times_mean_free_path_1e-16_ohm_m2": 205}, "structure": {"cell": {"a": 4.839}, "sites": [["Ho", "3c", 0, 0.5, 0.5], ["Al", "1a", 0, 0, 0], ["C", "1b", 0.5, 0.5, 0.5]], "relaxed_in": "r²SCAN", "starting_structure": "a calculated one from the Materials Project"}, "ground_state": {"method": "r²SCAN", "program": "our DFT code", "energy_above_hull_meV_per_atom": 0, "magnetic_order_without_4f_moments": "none"}, "notes_on_the_results": {"notes": ["On their own k-mesh, these sums have 0.097 states per eV and atom at the Fermi level.", "In this method it has few carriers, whose number rests on a slight overlap of the bands, so these figures are only rough.", "The remaining notes are on the crystal's structure and ground state.", "The ground state's bands, in r²SCAN, touch or overlap only slightly, and that functional can close a real gap."]}, "run_times": {"this_property": ["Our DFT code, r²SCAN single point with band energies, 6 runs (5 atoms, 500 k-points): from 6 s (bands at 40 k-points) to 12 s (bands at 320 k-points) on 4 vCPUs (AMD EPYC), summing to 50 s.", "Our DFT code, r²SCAN single point with band energies (5 atoms, 500 k-points, bands at 440 k-points): 4 s on 16 vCPUs (AMD EPYC).", "BoltzTraP2, band interpolation and Boltzmann transport, 4 runs (5 atoms, 7 bands): from 2 s (40 irreducible k-points) to 6 s (440 irreducible k-points) on 4 vCPUs (AMD EPYC), summing to 15 s.", "Together these used 5.4 vCPU-minutes."]}}